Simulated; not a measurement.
{"material": "amorphous Ta₀.₆Y₀.₄O₂.₁ on monolayer MoTe₂", "family": "amorphous insulators on monolayer channels", "design": {"channel": "MoTe2", "host": "Ta", "guest": "Y", "share": 0.4, "nitrogen": 0}, "what": "one periodic stack of amorphous Ta₀.₆Y₀.₄O₂.₁ and monolayer MoTe₂, with two interfaces", "formula": "Mo12Ta25Y17H8O92Te24", "method": "A stack is periodic, with one perfect trigonal prismatic sheet of 12 formula units between the two faces of a film of the insulator. The film was melted and quenched alone by the learned potential PET-MAD, with every mass set to 25 u, and four hydrogens on each face, which extra anions balance (two H₂O in an oxide). Restraints kept it within 21 Å, the anions apart, and each hydrogen on an anion near its face. That potential, with D3's dispersion, laid the sheet on the film and set the stack's height. Then r²SCAN+rVV10 relaxed its atoms for up to about eight steps at Γ, and r²SCAN at one other k-point lined up the sheet and the film's middle by the potentials at their atoms. The insulator's edges are medians over 6 cells of the glass alone, which PET-MAD quenched and r²SCAN relaxed. They are from PBE0 with 1/ε∞ of exact exchange, in one snapshot of PET-MAD's zero-point and 300 K vibrations. The sheet is cut from the 2H crystal, as r²SCAN+rVV10 relaxes that. Its edges are the free sheet's in HSE06, each moved as spin–orbit coupling moves r²SCAN's. The code is our DFT code, but for the crystal, the spin–orbit shifts and the glass's ε∞, which are VASP's.", "check_against_measurements": {"summary": "This method failed its check, against 20 barriers for holes by photoemission on MoS₂ and WS₂ of one or more layers. A change of insulator was 1.31 eV off (root mean square), where 0.5 was allowed and predicting no change gives 1.28. The values were 1.0 eV off, and the worst, one each of TiO₂ and ZnO, 2.5 eV. Three changes of channel on silica were 0.95 eV off, against 0.57. Six conduction edges by internal photoemission were from 0.4 eV too low to 1.4 eV too high. These figures are from before hydrogen was tethered to the anions in the melt. The channel's gap, which the barrier for electrons subtracts, is unchecked, as are the density, the permittivity and the bonds.", "properties": {}}, "caveats": ["The barriers rest on the dipoles of the film's faces, which the potential and the assumed amount of hydrogen set, and the standard errors leave that out. The potential feels no long-range field, and nothing keeps a film unpolarised. So a stack's barriers are for the film's middle, between faces whose own can differ by 2 eV. An insulator that is grown on a sheet may meet it quite differently, and its screening of the sheet's gap isn't included.", "A stack has a gap if r²SCAN gives it over 0.3 eV at its one k-point. The others are averaged in, and the mean is unsound if they are the majority.", "By our own rule, a cell is partly crystallised if its cations' strongest Bragg peak is over half a perfect crystal's. Glassy ones have 0.15 to 0.4 of it, and some lie between.", "The hybrid's gaps of these glasses can miss those of real films by about 2 eV either way. Silica's is 9.9 eV against a measured 8.9 (Afanas'ev and Stesmans, 2000).", "The quick quench leaves defects in some films, such as molecules of water, or silicon with under four anions."], "this_stack": {"electron_barrier_ev": 1.26, "hole_barrier_ev": 3.125, "r2scan_gap_at_one_k_point_ev": 1.519}, "mean_of_all_stacks": {"electron_barrier_ev": 1.229, "hole_barrier_ev": 3.156, "percent_with_a_gap": 100.0}, "partly_crystallised": false, "strongest_bragg_peak_of_the_cations": 0.33, "closest_pair_across_without_hydrogen": {"atoms": "Te–O", "angstrom": 3.1}, "hydrogens_on_no_anion": 0, "oxygens_with_two_or_more_hydrogens": 1, "quench_ps": 14.7, "structure_from_learned_potential": {"lattice_angstrom": [[12.271, 0.0, 0.0], [-6.135, 10.627, 0.0], [0.0, 0.0, 26.332]], "sites_fractional": [["Mo", 0.1585, 0.6621, 0.0691], ["Te", 0.8269, 0.3296, 0.9999], ["Te", 0.8238, 0.3285, 0.1369], ["Mo", 0.3257, 0.9954, 0.0687], ["Te", 0.9923, 0.6618, 0.0005], ["Te", 0.9916, 0.6617, 0.1371], ["Mo", 0.1566, 0.1606, 0.0706], ["Te", 0.8256, 0.8279, 0.0002], ["Te", 0.8252, 0.829, 0.1369], ["Mo", 0.3245, 0.4958, 0.0703], ["Te", 0.9935, 0.1627, 0.0007], ["Te", 0.9901, 0.1606, 0.1381], ["Mo", 0.4917, 0.8285, 0.0684], ["Te", 0.1571, 0.4933, 0.0019], ["Te", 0.1574, 0.4954, 0.1378], ["Mo", 0.4928, 0.3291, 0.0695], ["Te", 0.1581, 0.9958, 0.0012], ["Te", 0.1587, 0.9935, 0.1375], ["Mo", 0.6592, 0.6623, 0.0687], ["Te", 0.3227, 0.3269, 0.0036], ["Te", 0.3258, 0.3288, 0.1379], ["Mo", 0.8271, 0.9957, 0.0681], ["Te", 0.4905, 0.6599, 0.0011], ["Te", 0.4933, 0.663, 0.1369], ["Mo", 0.6591, 0.164, 0.0676], ["Te", 0.3247, 0.8279, 0.0005], ["Te", 0.3256, 0.8291, 0.1368], ["Mo", 0.8255, 0.4954, 0.0686], ["Te", 0.491, 0.1627, 0.0001], ["Te", 0.4927, 0.1618, 0.1367], ["Mo", 0.9916, 0.8281, 0.0689], ["Te", 0.6579, 0.4947, 0.0004], ["Te", 0.6597, 0.4963, 0.1371], ["Mo", 0.9907, 0.3273, 0.0697], ["Te", 0.6591, 0.9952, 0.9999], ["Te", 0.6612, 0.9986, 0.1346], ["O", 0.9697, 0.893, 0.4611], ["O", 0.5224, 0.3091, 0.6415], ["O", 0.6132, 0.6694, 0.7614], ["Ta", 0.0846, 0.3104, 0.7072], ["Y", 0.4409, 0.5184, 0.5811], ["O", 0.4866, 0.8214, 0.4714], ["Y", 0.1114, 0.5268, 0.5104], ["O", 0.1088, 0.3297, 0.8739], ["O", 0.2889, 0.5672, 0.5626], ["Ta", 0.254, 0.3346, 0.8466], ["O", 0.8371, 0.7868, 0.5517], ["Ta", 0.38, 0.3043, 0.6758], ["O", 0.1755, 0.895, 0.6898], ["O", 0.7104, 0.2051, 0.6388], ["Ta", 0.2512, 0.1109, 0.5003], ["O", 0.2779, 0.9701, 0.7817], ["O", 0.0411, 0.1873, 0.6526], ["O", 0.5438, 0.6695, 0.8685], ["O", 0.3062, 0.1434, 0.708], ["O", 0.5839, 0.3063, 0.5198], ["O", 0.3669, 0.7066, 0.3734], ["O", 0.8609, 0.0332, 0.2806], ["Ta", 0.8723, 0.4909, 0.3465], ["O", 0.66, 0.4503, 0.4365], ["O", 0.073, 0.8128, 0.3852], ["O", 0.8431, 0.8465, 0.3657], ["Ta", 0.3586, 0.0831, 0.3873], ["Ta", 0.9321, 0.2407, 0.3966], ["Ta", 0.2491, 0.6119, 0.6247], ["O", 0.9006, 0.6618, 0.4681], ["O", 0.0303, 0.5736, 0.319], ["Y", 0.9016, 0.6402, 0.5537], ["O", 0.7876, 0.828, 0.8336], ["O", 0.6594, 0.959, 0.3805], ["O", 0.133, 0.4675, 0.6723], ["O", 0.3479, 0.829, 0.8567], ["Y", 0.9292, 0.4411, 0.6434], ["O", 0.6056, 0.5624, 0.6247], ["O", 0.8322, 0.2249, 0.3404], ["Y", 0.4812, 0.87, 0.3208], ["O", 0.2929, 0.5951, 0.8936], ["O", 0.3345, 0.0719, 0.5509], ["O", 0.9769, 0.8329, 0.7573], ["O", 0.7528, 0.4007, 0.7078], ["O", 0.7656, 0.9184, 0.4803], ["O", 0.9957, 0.6139, 0.7028], ["O", 0.3645, 0.936, 0.3752], ["Y", 0.0482, 0.9939, 0.3895], ["Ta", 0.8988, 0.9342, 0.5181], ["O", 0.7995, 0.6584, 0.6984], ["Ta", 0.4237, 0.7189, 0.8528], ["O", 0.3055, 0.2889, 0.5152], ["Ta", 0.28, 0.8157, 0.7903], ["Y", 0.657, 0.0086, 0.4612], ["O", 0.5459, 0.1468, 0.7282], ["O", 0.402, 0.19, 0.4504], ["Ta", 0.3839, 0.0243, 0.7101], ["Ta", 0.9983, 0.766, 0.6898], ["O", 0.5918, 0.0668, 0.2985], ["Ta", 0.4363, 0.6805, 0.4321], ["O", 0.8509, 0.1539, 0.8536], ["Ta", 0.9651, 0.3183, 0.8344], ["O", 0.9682, 0.4613, 0.8556], ["O", 0.5795, 0.8966, 0.8546], ["O", 0.5065, 0.8383, 0.2334], ["O", 0.8266, 0.3139, 0.7842], ["O", 0.1201, 0.3458, 0.5074], ["O", 0.7894, 0.4984, 0.6151], ["Ta", 0.7824, 0.7355, 0.7764], ["O", 0.6746, 0.1183, 0.5418], ["Y", 0.7592, 0.6762, 0.4185], ["O", 0.1518, 0.1647, 0.4431], ["O", 0.9304, 0.091, 0.3814], ["Y", 0.7619, 0.9857, 0.8084], ["O", 0.4943, 0.1995, 0.3485], ["O", 0.8212, 0.6032, 0.3585], ["O", 0.9109, 0.472, 0.5183], ["Ta", 0.6822, 0.4998, 0.6666], ["O", 0.2585, 0.348, 0.7119], ["O", 0.9085, 0.2851, 0.6961], ["Y", 0.189, 0.7297, 0.3598], ["O", 0.5765, 0.6689, 0.4172], ["O", 0.2901, 0.7971, 0.287], ["O", 0.7347, 0.3607, 0.3103], ["O", 0.7197, 0.0769, 0.7462], ["O", 0.1202, 0.69, 0.7914], ["O", 0.8992, 0.0769, 0.5564], ["O", 0.1103, 0.3498, 0.4012], ["O", 0.5087, 0.4404, 0.7121], ["O", 0.9759, 0.9311, 0.6667], ["Y", 0.5411, 0.1822, 0.5865], ["O", 0.3108, 0.3296, 0.6158], ["Ta", 0.2245, 0.3441, 0.4516], ["O", 0.7963, 0.8985, 0.7371], ["O", 0.1079, 0.7935, 0.5294], ["Ta", 0.7974, 0.1427, 0.5925], ["Y", 0.1357, 0.0336, 0.7595], ["O", 0.6384, 0.1651, 0.4146], ["Ta", 0.6525, 0.1973, 0.3428], ["O", 0.0079, 0.7577, 0.6193], ["Y", 0.4276, 0.5674, 0.7344], ["O", 0.0959, 0.0526, 0.5391], ["O", 0.0701, 0.3581, 0.7752], ["O", 0.8911, 0.413, 0.4051], ["Ta", 0.8981, 0.0148, 0.6879], ["O", 0.3338, 0.465, 0.8039], ["O", 0.2129, 0.9773, 0.4512], ["O", 0.3875, 0.6001, 0.6549], ["O", 0.3908, 0.3749, 0.8916], ["O", 0.5386, 0.517, 0.5132], ["Ta", 0.7671, 0.9316, 0.3377], ["O", 0.8492, 0.2039, 0.458], ["O", 0.0078, 0.1235, 0.7428], ["Ta", 0.0717, 0.783, 0.4574], ["O", 0.3728, 0.6985, 0.7858], ["Y", 0.1031, 0.228, 0.5722], ["O", 0.6311, 0.8131, 0.3025], ["O", 0.3786, 0.8718, 0.728], ["O", 0.2297, 0.0763, 0.3515], ["O", 0.0851, 0.5698, 0.5927], ["O", 0.2072, 0.1817, 0.8172], ["O", 0.1405, 0.6759, 0.4455], ["O", 0.7779, 0.0195, 0.6425], ["O", 0.296, 0.5378, 0.4612], ["Ta", 0.5119, 0.3819, 0.4732], ["O", 0.9419, 0.2976, 0.589], ["Ta", 0.736, 0.2261, 0.7233], ["O", 0.3887, 0.3939, 0.427], ["Y", 0.2141, 0.888, 0.6006], ["O", 0.3007, 0.7795, 0.6219], ["O", 0.7963, 0.6022, 0.8034], ["Y", 0.9129, 0.5292, 0.7822], ["Y", 0.7593, 0.34, 0.4726], ["O", 0.4043, 0.0322, 0.6404], ["H", 0.5487, 0.9214, 0.2184], ["H", 0.2655, 0.7501, 0.2559], ["H", 0.575, 0.8238, 0.2452], ["H", 0.8929, 0.1224, 0.2812], ["H", 0.4594, 0.4612, 0.8909], ["H", 0.2044, 0.568, 0.8907], ["H", 0.6356, 0.7188, 0.8631], ["H", 0.5514, 0.9564, 0.8603]]}, "structure_after_r2scan": {"lattice_angstrom": [[12.271, 0.0, 0.0], [-6.135, 10.627, 0.0], [0.0, 0.0, 26.332]], "sites_fractional": [["Mo", 0.1103, 0.6671, 0.0636], ["Te", 0.7783, 0.332, 0.9932], ["Te", 0.7769, 0.3319, 0.1317], ["Mo", 0.2807, 0.9979, 0.0632], ["Te", 0.9451, 0.6654, 0.994], ["Te", 0.9431, 0.664, 0.132], ["Mo", 0.1086, 0.1655, 0.064], ["Te", 0.7788, 0.8317, 0.9935], ["Te", 0.7779, 0.8316, 0.1321], ["Mo", 0.2774, 0.4975, 0.0632], ["Te", 0.9443, 0.1639, 0.994], ["Te", 0.9428, 0.1638, 0.1325], ["Mo", 0.4412, 0.8293, 0.0633], ["Te", 0.1083, 0.4975, 0.9964], ["Te", 0.1088, 0.4967, 0.1309], ["Mo", 0.4403, 0.3285, 0.0626], ["Te", 0.111, 0.9981, 0.9961], ["Te", 0.111, 0.9968, 0.1309], ["Mo", 0.6132, 0.668, 0.0628], ["Te", 0.2725, 0.3298, 0.9957], ["Te", 0.2767, 0.3312, 0.132], ["Mo", 0.7815, 0.9979, 0.0627], ["Te", 0.4454, 0.6658, 0.9955], ["Te", 0.4441, 0.663, 0.1309], ["Mo", 0.6107, 0.1704, 0.0621], ["Te", 0.2768, 0.8305, 0.9946], ["Te", 0.2779, 0.8312, 0.1325], ["Mo", 0.7805, 0.4979, 0.0625], ["Te", 0.4424, 0.1647, 0.9935], ["Te", 0.4444, 0.1658, 0.1317], ["Mo", 0.9415, 0.8286, 0.0631], ["Te", 0.6106, 0.4979, 0.9954], ["Te", 0.611, 0.4974, 0.1299], ["Mo", 0.9399, 0.3271, 0.0631], ["Te", 0.6109, 0.9987, 0.9957], ["Te", 0.613, 0.0024, 0.1279], ["O", 0.9814, 0.8935, 0.4616], ["O", 0.5367, 0.3098, 0.6432], ["O", 0.6262, 0.6652, 0.7635], ["Ta", 0.0973, 0.3122, 0.7083], ["Y", 0.4542, 0.5211, 0.5837], ["O", 0.4969, 0.823, 0.4728], ["Y", 0.1233, 0.5286, 0.5122], ["O", 0.1202, 0.3169, 0.873], ["O", 0.3012, 0.567, 0.5646], ["Ta", 0.2676, 0.3202, 0.8479], ["O", 0.8493, 0.7897, 0.5524], ["Ta", 0.3926, 0.3037, 0.6777], ["O", 0.1874, 0.8911, 0.6919], ["O", 0.7238, 0.2042, 0.64], ["Ta", 0.2629, 0.1129, 0.502], ["O", 0.2897, 0.967, 0.7822], ["O", 0.0526, 0.1888, 0.6542], ["O", 0.5517, 0.6681, 0.8698], ["O", 0.321, 0.1414, 0.7087], ["O", 0.596, 0.3069, 0.5219], ["O", 0.3824, 0.7109, 0.374], ["O", 0.8743, 0.0407, 0.284], ["Ta", 0.8871, 0.4937, 0.3491], ["O", 0.6737, 0.4539, 0.4388], ["O", 0.0882, 0.8154, 0.3873], ["O", 0.8573, 0.8498, 0.3667], ["Ta", 0.3743, 0.0863, 0.3899], ["Ta", 0.9451, 0.243, 0.3995], ["Ta", 0.2621, 0.6135, 0.6262], ["O", 0.9136, 0.6638, 0.4702], ["O", 0.0454, 0.5763, 0.322], ["Y", 0.9141, 0.6433, 0.5554], ["O", 0.8032, 0.8267, 0.8351], ["O", 0.6703, 0.9613, 0.3821], ["O", 0.1462, 0.4677, 0.6726], ["O", 0.354, 0.8236, 0.859], ["Y", 0.9401, 0.4401, 0.6431], ["O", 0.6175, 0.563, 0.6275], ["O", 0.8454, 0.2281, 0.3436], ["Y", 0.4965, 0.8729, 0.3198], ["O", 0.2906, 0.5785, 0.8907], ["O", 0.3447, 0.0737, 0.5535], ["O", 0.9888, 0.8254, 0.7598], ["O", 0.7638, 0.3985, 0.7085], ["O", 0.777, 0.9194, 0.4805], ["O", 0.007, 0.6097, 0.703], ["O", 0.3812, 0.9402, 0.3777], ["Y", 0.0624, 0.9964, 0.3905], ["Ta", 0.9108, 0.9362, 0.5183], ["O", 0.8125, 0.657, 0.6999], ["Ta", 0.4281, 0.7131, 0.8571], ["O", 0.3161, 0.2907, 0.517], ["Ta", 0.291, 0.812, 0.7921], ["Y", 0.6672, 0.0099, 0.4626], ["O", 0.5601, 0.1401, 0.7314], ["O", 0.4147, 0.1925, 0.4532], ["Ta", 0.3969, 0.0207, 0.7125], ["Ta", 0.0091, 0.7613, 0.692], ["O", 0.6061, 0.0719, 0.3003], ["Ta", 0.4496, 0.6837, 0.433], ["O", 0.8606, 0.1487, 0.8519], ["Ta", 0.9802, 0.3132, 0.8356], ["O", 0.9781, 0.453, 0.857], ["O", 0.5874, 0.8939, 0.855], ["O", 0.5155, 0.8367, 0.2335], ["O", 0.8354, 0.308, 0.785], ["O", 0.1327, 0.3485, 0.509], ["O", 0.8011, 0.4993, 0.616], ["Ta", 0.7955, 0.7313, 0.7788], ["O", 0.6854, 0.1181, 0.543], ["Y", 0.7751, 0.6829, 0.42], ["O", 0.1665, 0.1665, 0.4447], ["O", 0.942, 0.0925, 0.3858], ["Y", 0.768, 0.9784, 0.8094], ["O", 0.5076, 0.2049, 0.3505], ["O", 0.8373, 0.6067, 0.3612], ["O", 0.9233, 0.4741, 0.521], ["Ta", 0.6931, 0.497, 0.6682], ["O", 0.2708, 0.3474, 0.713], ["O", 0.9229, 0.2895, 0.6966], ["Y", 0.2046, 0.7336, 0.3609], ["O", 0.5903, 0.6725, 0.4191], ["O", 0.3037, 0.8029, 0.2887], ["O", 0.7493, 0.364, 0.3127], ["O", 0.7463, 0.0755, 0.7422], ["O", 0.1316, 0.6855, 0.7914], ["O", 0.9125, 0.08, 0.5558], ["O", 0.1237, 0.3513, 0.4032], ["O", 0.5215, 0.4386, 0.7142], ["O", 0.0004, 0.9445, 0.6755], ["Y", 0.5527, 0.1809, 0.5884], ["O", 0.3247, 0.3297, 0.6174], ["Ta", 0.2384, 0.3465, 0.4536], ["O", 0.8092, 0.8921, 0.7386], ["O", 0.121, 0.7945, 0.5313], ["Ta", 0.8097, 0.1421, 0.593], ["Y", 0.1423, 0.0274, 0.7556], ["O", 0.6489, 0.1673, 0.4169], ["Ta", 0.6644, 0.2008, 0.3449], ["O", 0.0176, 0.7628, 0.6212], ["Y", 0.4392, 0.565, 0.7378], ["O", 0.1065, 0.0534, 0.5401], ["O", 0.0823, 0.3641, 0.7755], ["O", 0.9041, 0.4165, 0.4082], ["Ta", 0.9063, 0.0171, 0.6917], ["O", 0.3517, 0.4519, 0.8063], ["O", 0.2259, 0.9785, 0.4536], ["O", 0.3991, 0.6008, 0.6575], ["O", 0.3979, 0.3383, 0.8926], ["O", 0.5516, 0.5179, 0.516], ["Ta", 0.7801, 0.9355, 0.3398], ["O", 0.8607, 0.207, 0.4606], ["O", 0.015, 0.1287, 0.7453], ["Ta", 0.0849, 0.7838, 0.4591], ["O", 0.383, 0.6922, 0.7894], ["Y", 0.1152, 0.2309, 0.5738], ["O", 0.6456, 0.8174, 0.3042], ["O", 0.3917, 0.868, 0.73], ["O", 0.2453, 0.0781, 0.3541], ["O", 0.0981, 0.5722, 0.5942], ["O", 0.2154, 0.1722, 0.8143], ["O", 0.153, 0.6765, 0.4474], ["O", 0.7915, 0.0178, 0.6417], ["O", 0.3106, 0.5404, 0.4624], ["Ta", 0.5262, 0.3847, 0.4753], ["O", 0.9546, 0.2973, 0.59], ["Ta", 0.7502, 0.224, 0.7241], ["O", 0.4027, 0.3958, 0.4293], ["Y", 0.2257, 0.8894, 0.6028], ["O", 0.313, 0.7808, 0.6229], ["O", 0.8082, 0.5966, 0.8048], ["Y", 0.9248, 0.5231, 0.7841], ["Y", 0.7721, 0.3411, 0.4752], ["O", 0.4172, 0.0299, 0.6426], ["H", 0.547, 0.9103, 0.2115], ["H", 0.279, 0.7671, 0.2554], ["H", 0.5856, 0.8216, 0.2395], ["H", 0.8951, 0.1276, 0.283], ["H", 0.4789, 0.4155, 0.8922], ["H", 0.2027, 0.5544, 0.8929], ["H", 0.6436, 0.7171, 0.868], ["H", 0.5649, 0.9555, 0.8656]]}, "definitions": "The barrier for holes is the channel's valence edge less the insulator's, and that for electrons is the insulator's conduction edge less the channel's. By our own rule, the glass's valence edge passes over one filled level for every 20 anions, which in oxides usually puts it 0.2 to 0.7 eV under the highest, and with nitrogen can put it further. Its conduction edge passes over up to as many empty levels that are spread over fewer than ten atoms.", "run_times": ["r²SCAN and HSE06 on the channel in our DFT code, 2 runs (3 to 12 atoms): 17 to 235 s each on 16 vCPUs (AMD EPYC, Intel Xeon).", "melt, quench and vibrations of the glass with PET-MAD, 6 runs (99 atoms): 1,060 to 2,200 s each on 4 vCPUs (AMD EPYC, Intel Xeon).", "r²SCAN relaxation of the glass in our DFT code, 6 runs (99 atoms): 220 to 513 s each on 16 vCPUs (AMD EPYC, Intel Xeon).", "levels of the glass in our DFT code, once with HSE06 and twice with dielectric-dependent PBE0, 6 runs (99 atoms): 176 to 459 s each on 16 vCPUs (AMD EPYC, Intel Xeon).", "melt and quench of the film with PET-MAD, 16 runs (142 atoms): 1,502 to 2,616 s each on 4 vCPUs (AMD EPYC, Intel Xeon).", "relaxation of the sheet on the film with PET-MAD and D3, 16 runs (178 atoms): 366 to 840 s each on 4 vCPUs (AMD EPYC, Intel Xeon).", "r²SCAN+rVV10 relaxation of the stack in our DFT code, 16 runs (178 atoms): 103 to 316 s each on 16 vCPUs (AMD EPYC, Intel Xeon)."]}